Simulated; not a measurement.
{"formula": "Cu4NiS4", "space_group": "I-42m", "property": "magnetocrystalline anisotropy and orbital moments", "method": {"name": "r²SCAN with spin–orbit coupling, in the projected form, by second variation, summed by tetrahedra", "program": "dft", "known_error": "On 20 ferromagnetic metals in our tests, given their measured structures and orders, it had the measured easy direction for 16 and the anisotropy constant within a factor of two for 10, but another order can reverse its sign. r²SCAN has no unique form for spins that can tilt. On 60 random magnets with small cells, in the DFT code but with smearing, older PAW data and coarser k-meshes, the spin–orbit part in its multicollinear form, which we trust less, differed from the projected form's by a median of 21%, and had the other sign for 6. In the projected form, second variation came within 10% of self-consistent runs for 56 of the 58 of those that had both."}, "notes": ["The anisotropy is for 0 K, and includes the dipolar energy. We haven't tested the orbital moments against measurements.", "An element's sites are numbered as they come in the structure.", "The remaining notes are on the crystal's structure and ground state.", "r²SCAN can give a metal moments that are too large, or that the real one lacks, and can choose the wrong order."], "structure": {"cell": {"a": 5.278, "c": 10.484}, "sites": [["Cu", "4c", 0, 0.5, 0], ["Cu", "4e", 0, 0, 0.2532], ["Ni", "2a", 0, 0, 0], ["S", "8i", 0.2471, 0.2471, 0.1253]], "relaxed_in": "r²SCAN", "starting_structure": "a calculated one from the Alexandria database"}, "values": {"anisotropy_constant_MJ_per_m3": -0.35, "anisotropy_energy_meV_per_magnetic_atom": -0.32, "easy_plane_at_right_angles_to": "c", "direction_is_clear_of_the_k_point_error": true, "orbital_moments_μB": {"spins along c": {"Cu1": 0.009, "Ni": 0.088}, "spins along a": {"Cu1": 0.008, "Ni": 0.091}}}, "ground_state": {"method": "r²SCAN", "program": "dft", "energy_above_hull_meV_per_atom": 35, "magnetic_order": "antiferromagnetic"}, "notes_on_the_results": {"notes": ["In the calculated order, spins are parallel out to 5.28 Å, and opposed in all of the Ni–Ni pairs at 6.43 Å and in none at 7.46 Å. The real crystal's pattern can be another.", "Spin–orbit coupling is added to the collinear state by second variation. In r²SCAN the spin moments within atomic spheres are Cu1 ±0.10, Ni ±0.83, S ±0.08 μB.", "The spins lie in the plane at right angles to c. Along c they cost 0.317 meV per magnetic atom more, so K = −0.348 MJ/m³, to within about 0.033 from the k-points and how they are summed.", "In meV per magnetic atom, the energy along a less that along c is made of −0.332 from spin–orbit coupling in second variation with smearing, +0.021 from removing the smearing and −0.006 from the dipolar fields between the atoms (without a sample's shape). Half the change in each element's spin–orbit energy is Cu −0.148, Ni −0.232, S +0.070. That splits what two elements cause together equally between them, and would add up to the first part if second order were exact.", "Orbital moments are means over a site's atoms, projected on orthogonalised (Löwdin) atomic orbitals, in second variation, and positive where parallel to the atom's spin.", "The dipolar part is summed over the spin density of the run without spin–orbit coupling. It leaves out each atom's field on itself, taking an atom to be all the points that lie nearest to it.", "In its projected form, r²SCAN sees the spin density only along the direction that is being tested, so a tilt of the spins away from that direction has no exchange field.", "The finest k-mesh has 1,024 points. The directions' energies are summed on it by tetrahedra, which have no smearing but converge more slowly with the k-mesh. The density, the spin and orbital moments and the elements' shares have a Gaussian smearing of 0.1 eV. The PAW data and the cutoff, of 528 eV, are the defaults of the DFT code."]}, "run_times": {"this_property": ["r²SCAN single point (18 atoms, 128 k-points, spin-polarised): 16 s on 8 vCPUs (Intel Xeon).", "NumPy and SciPy, dipolar sum over the spin density: 5 s on 8 vCPUs (Intel Xeon).", "r²SCAN single point with force-theorem magnetic anisotropy, continued from the converged state, 2 runs (18 atoms, 128 k-points, spin-polarised): 59 s and 3.6 min (1,024-point k-mesh for the non-self-consistent bands) on 8 vCPUs (Intel Xeon).", "Together these used 39 vCPU-minutes."]}}